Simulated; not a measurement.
{"formula": "Tl2InPaTe4", "space_group": "P2/m", "property": "magnetic ground state among collinear orders", "method": {"name": "r²SCAN+rVV10", "program": "dft", "known_error": "On compounds of Ce, Yb and the actinides in our tests, it told rightly whether a magnet has a net moment or is an antiferromagnet in 29 of 41, and gave moments to 30 of 43 that have no magnetic order. Its competing phases and elements may have used any of our builds. Put on one zero, their energies agreed within 0.13 meV per atom in nine of ten, but about one magnetic run in fifty ended in another state."}, "notes": ["The moments are spins alone, and a site's is that within a sphere whose radius is about 0.4 of its atom's shortest bond.", "The values with spin–orbit coupling rest on a further run, with no atom moved and the spins started along c. All the others leave it out.", "Few compounds of Pa have been made, so a missing competing phase is likelier than usual.", "A partly filled 5f shell has several states in r²SCAN, and a calculation can end in one that is up to 0.1 eV per atom above the lowest, with another gap and another ranking of the magnetic orders. In our tests, r²SCAN's volumes for metals with moments on uranium, plutonium or americium ran from 6% too small to 15% too large.", "DFT can miss strong correlation in the 5f bands of protactinium, so the real states at the Fermi level may be quite different.", "r²SCAN+rVV10 can give a metal moments that are too large, or that the real one lacks, and can choose the wrong order."], "caution": "Some of these results are doubtful; see the notes after them.", "values": {"magnetic_order": "antiferromagnetic", "kind_of_order_is_decided_in_this_method": false, "net_moment_μB_per_formula_unit": 0.0, "site_moments_μB": {"Pa": [0.81, -0.81]}, "with_spin_orbit": {"sizes_of_spin_moments_μB": {"Pa": 0.69}}, "without_it_on_the_same_k_points": {"sizes_of_spin_moments_μB": {"Pa": 0.79}}, "list_of_orders": [{"order": "the ground state's order (spins opposed in none of the Pa–Pa pairs at 4.31 Å, none at 7.97 Å and all at 8.33 Å)", "energy_meV_per_magnetic_atom": -0.7}, {"order": "parallel spins", "energy_meV_per_magnetic_atom": 0}, {"order": "spins opposed in none of the Pa–Pa pairs at 4.31 Å, none at 7.97 Å and half at 8.33 Å", "energy_meV_per_magnetic_atom": 0.5}, {"order": "spins opposed in none of the Pa–Pa pairs at 4.31 Å, half at 7.97 Å and all at 8.33 Å", "energy_meV_per_magnetic_atom": 1.6}, {"order": "spins opposed in all of the Pa–Pa pairs at 4.31 Å, none at 7.97 Å and all at 8.33 Å", "energy_meV_per_magnetic_atom": 68}]}, "structure": {"cell": {"a": 7.972, "b": 4.304, "c": 8.344, "beta": 106.86}, "sites": [["Tl", "1a", 0, 0, 0], ["Tl", "1e", 0.5, 0.5, 0], ["In", "1f", 0, 0.5, 0.5], ["Pa", "1g", 0.5, 0, 0.5], ["Te", "2m", 0.2474, 0, 0.7144], ["Te", "2n", 0.2675, 0.5, 0.2805]], "relaxed_in": "r²SCAN+rVV10", "starting_structure": "a calculated one from the Alexandria database"}, "ground_state": {"method": "r²SCAN+rVV10", "program": "dft", "energy_above_hull_meV_per_atom": 49}, "notes_on_the_results": {"notes": ["By their coarse meshes of k-points, the list's energies can be several meV off.", "The moments on protactinium are the spins alone, without the orbital moment, which opposes the spin and is usually as large or larger. The real moments on protactinium, and their order, may be quite different, and in many such metals they vanish.", "The magnetic order is undecided, since the lowest states are too close to rank with confidence. One of them has a net moment of 0.8 μB per formula unit, and the values are for another. Spins are parallel out to 7.97 Å, and opposed in all of the Pa–Pa pairs at 8.34 Å and in none at 8.61 Å. The spins form alternating (001) layers, 8.0 Å apart.", "This is the lowest state found from 13 collinear starts. The list's distances and energies, per Pa, are from rougher runs with fewer k-points, on the structure relaxed from parallel spins. With the two compared states relaxed and with the full k-points, this state lies 1.7 meV per Pa below parallel spins. The list leaves out further states, from +1.8 up."]}}